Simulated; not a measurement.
{"formula": "LaAlO3", "space_group": "Imma", "property": "band gap under pressure", "method": {"name": "r²SCAN, from cells of slightly less and more volume with the shape and atoms relaxed, at 0 K", "program": "dft", "known_error": "In our tests of r²SCAN on nine mostly stiff crystals without moments, the gap's dE/d ln V was on average 1.0 eV from the measured one and its dE/dP 7 meV per GPa, though a soft crystal's error per GPa can be many times that."}, "notes": ["The remaining notes are on the crystal's structure and ground state.", "The gap in r²SCAN is typically 20 to 30% too narrow, by our tests."], "caution": "Some of these results are doubtful; see the notes after them.", "structure": {"cell": {"a": 5.36, "b": 7.572, "c": 5.374}, "sites": [["La", "4e", 0, 0.25, 0.4993], ["Al", "4a", 0, 0, 0], ["O", "4e", 0, 0.25, 0.9641], ["O", "8g", 0.25, 0.0183, 0.25]], "relaxed_in": "r²SCAN", "starting_structure": "a calculated one from the Open Quantum Materials Database"}, "values": {"gap_slope_with_pressure_meV_per_GPa": -1.0, "gap_slope_with_log_volume_eV": 0.21, "least_direct_gap_slope_with_log_volume_eV": 0.9, "hydrostatic_bulk_modulus_GPa": 201}, "measured": ["The measured bulk modulus is 190 GPa, for the crystal whose published structure has space group R-3c (quoted by Tsujimoto et al., Scientific Reports, 2016).", "Crystals usually soften as they warm, so a modulus that is measured at room temperature tends to lie below the true one at 0 K.", "Measured on LaAlO3 (rhombohedral perovskite, R-3c): bulk modulus 177 GPa (XRD).", "Measured on LaAlO3 (R-3c): bulk modulus 195.8 GPa (average of Carpenter et al.'s measured elastic constants)."], "ground_state": {"method": "r²SCAN", "program": "dft", "energy_above_hull_meV_per_atom": 0, "band_gap_eV": 4.23, "magnetic_order": "none"}, "notes_on_the_results": {"notes": ["With 2% less and more volume (steps of 0.02 in ln V), and the shape and atoms relaxed, the pressure changes by +4.19 and −3.84 GPa, which is a bulk modulus of 201 GPa. Each 1% of volume changes a by 0.33%, b by 0.33% and c by 0.34%.", "The r²SCAN gap changes by −4 meV when squeezed and by +5 meV when stretched, so dE/d ln V is 0.21 eV and dE/dP is −1.0 meV per GPa.", "The least direct gap changes by −19 meV when squeezed and by +17 meV when stretched, so its dE/d ln V is 0.90 eV and its dE/dP is −4.5 meV per GPa.", "Its elastic constants didn't settle whether the structure is mechanically stable, and these results are for it with its symmetry kept.", "A slope of under 1 eV in the volume is within the method's error, so even its sign is unsure.", "The remaining notes are on the crystal's structure and ground state.", "The crystal's relaxation began in space group Pnma with 20 atoms in the primitive cell, and ended within 0.03 Å of the higher symmetry of space group Imma."]}, "run_times": {"this_property": ["r²SCAN relaxation in a fixed cell, 6 runs (10 atoms, 7×7×7 k-mesh): from 7 s (1 step) to 12 s (5 steps) on 16 vCPUs (AMD EPYC), summing to 58 s.", "r²SCAN single point with band energies, 3 runs (10 atoms): from 8 s (108 k-points, bands at 55 k-points) to 8 s (72 k-points, bands at 58 k-points) on 4 vCPUs (AMD EPYC), summing to 24 s.", "Together these used 17 vCPU-minutes."]}}